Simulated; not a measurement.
{"series": "Ions by the loss of X from Si(NH2)X2, in the gas", "what_changes": "the ligand X", "about": "These values are gathered from the members' own records, and the series may have further members that aren't given here. A pair of members is compared in the methods that have both. The methods disagree on it if two put it in opposite orders, each by more than any stated margin, and it's otherwise too close to tell if one is within that margin. Signs are counted likewise. A percentage is null where the mean size is within the margin. Agreement between methods doesn't show that they're right.", "quantities": [{"quantity": "the threshold at 0 K of dissociative attachment, with the electron on what is lost, in eV", "methods_and_checks": ["A threshold is the least energy that an electron has to bring for the parts at rest, with no barrier or resonance calculated, and a negative one means that the step gives out energy. Single points in PySCF, in a triple-zeta basis with diffuse functions (quadruple zeta for CCSD(T)), on ωB97X-D3(BJ) structures, with a shared spin–orbit shift and, unless the value is vertical, zero-point energy. A member may never have been made. Each ion has the lowest form that any start reached. Other isomers weren't searched for, and may lie lower. Thresholds of attachment aren't checked against measurements."], "members": [{"member": "e⁻ + SiH2(NH2) → SiH(NH2) + H⁻ (X = H)", "ωB97M-V": 1.29, "PBE0-D3(BJ)": 1.67, "r²SCAN-D4": 1.72, "B2GP-PLYP-D3(BJ)": 1.67, "CCSD(T)": 1.43}, {"member": "e⁻ + SiMe2(NH2) → SiMe(NH2) + CH3⁻ (X = Me)", "ωB97M-V": 1.91, "PBE0-D3(BJ)": 2.28, "r²SCAN-D4": 2.3, "B2GP-PLYP-D3(BJ)": 2.12, "CCSD(T)": 1.98}, {"member": "e⁻ + SiF2(NH2) → SiF(NH2) + F⁻ (X = F)", "ωB97M-V": 1.01, "PBE0-D3(BJ)": 1.32, "r²SCAN-D4": 1.5, "B2GP-PLYP-D3(BJ)": 1.19, "CCSD(T)": 1.18}, {"member": "e⁻ + SiCl2(NH2) → SiCl(NH2) + Cl⁻ (X = Cl)", "ωB97M-V": -1.0, "PBE0-D3(BJ)": -0.66, "r²SCAN-D4": -0.57, "B2GP-PLYP-D3(BJ)": -0.81, "CCSD(T)": -0.88}, {"member": "e⁻ + Si(NH2)(NMe2)2 → Si(NH2)(NMe2) + NMe2⁻ (X = NMe2, dimethylamido)", "ωB97M-V": 1.25, "PBE0-D3(BJ)": 1.49, "r²SCAN-D4": 1.48, "B2GP-PLYP-D3(BJ)": 1.41, "CCSD(T)": 1.34}, {"member": "e⁻ + Si(NH2)(OMe)2 → Si(NH2)(OMe) + OCH3⁻ (X = OMe, methoxo)", "ωB97M-V": 1.12, "PBE0-D3(BJ)": 1.37, "r²SCAN-D4": 1.45, "B2GP-PLYP-D3(BJ)": 1.32, "CCSD(T)": 1.27}], "agreement": {"margin": 0.05, "all methods": {"on_each_member's_sign": {"agree": 6, "disagree": 0}, "on_each_pair's_order": {"agree": 11, "disagree": 0, "too_close_to_tell": 4}}, "PBE0-D3(BJ) against ωB97M-V": {"on_each_member's_sign": {"agree": 6, "disagree": 0}, "on_each_pair's_order": {"agree": 13, "disagree": 0, "too_close_to_tell": 2}, "mean_difference": 0.315, "mean_absolute_difference_as_percent_of_the_mean_size": 24.9, "mean_absolute_difference_in_changes_between_members_as_percent_of_their_mean_size": 7.0}, "r²SCAN-D4 against ωB97M-V": {"on_each_member's_sign": {"agree": 6, "disagree": 0}, "on_each_pair's_order": {"agree": 11, "disagree": 0, "too_close_to_tell": 4}, "mean_difference": 0.383, "mean_absolute_difference_as_percent_of_the_mean_size": 30.3, "mean_absolute_difference_in_changes_between_members_as_percent_of_their_mean_size": 10.6}, "B2GP-PLYP-D3(BJ) against ωB97M-V": {"on_each_member's_sign": {"agree": 6, "disagree": 0}, "on_each_pair's_order": {"agree": 14, "disagree": 0, "too_close_to_tell": 1}, "mean_difference": 0.22, "mean_absolute_difference_as_percent_of_the_mean_size": 17.4, "mean_absolute_difference_in_changes_between_members_as_percent_of_their_mean_size": 7.7}, "CCSD(T) against ωB97M-V": {"on_each_member's_sign": {"agree": 6, "disagree": 0}, "on_each_pair's_order": {"agree": 14, "disagree": 0, "too_close_to_tell": 1}, "mean_difference": 0.123, "mean_absolute_difference_as_percent_of_the_mean_size": 9.8, "mean_absolute_difference_in_changes_between_members_as_percent_of_their_mean_size": 4.5}}}, {"quantity": "the threshold at 0 K of dissociative ionisation, in eV", "methods_and_checks": ["A threshold is the least energy that an electron has to bring for the parts at rest, with no barrier or resonance calculated, and a negative one means that the step gives out energy. Single points in PySCF, in a triple-zeta basis with diffuse functions (quadruple zeta for CCSD(T)), on ωB97X-D3(BJ) structures, with a shared spin–orbit shift and, unless the value is vertical, zero-point energy. A member may never have been made. Each ion has the lowest form that any start reached. Other isomers weren't searched for, and may lie lower. The check that follows covers only the members that are marked as within it. On 16 measured thresholds of dissociative ionisation (of halomethanes, three hydrides and three carbonyls), ωB97M-V is off by a mean of 0.25 eV (2.1%), which passes the limit of 3% that was set beforehand, as do its trends."], "members": [{"member": "e⁻ + SiH2(NH2) → SiH(NH2)⁺ + H + 2 e⁻ (X = H)", "ωB97M-V": 10.53, "PBE0-D3(BJ)": 10.58, "r²SCAN-D4": 10.63, "B2GP-PLYP-D3(BJ)": 10.51, "CCSD(T)": 10.64}, {"member": "e⁻ + SiMe2(NH2) → SiMe(NH2)⁺ + CH3 + 2 e⁻ (X = Me)", "ωB97M-V": 9.9, "PBE0-D3(BJ)": 9.96, "r²SCAN-D4": 9.82, "B2GP-PLYP-D3(BJ)": 9.87, "CCSD(T)": 10.0}, {"member": "e⁻ + SiF2(NH2) → SiF(NH2)⁺ + F + 2 e⁻ (X = F)", "ωB97M-V": 13.72, "PBE0-D3(BJ)": 13.72, "r²SCAN-D4": 13.84, "B2GP-PLYP-D3(BJ)": 13.76, "CCSD(T)": 13.87}, {"member": "e⁻ + SiCl2(NH2) → SiCl(NH2)⁺ + Cl + 2 e⁻ (X = Cl)", "ωB97M-V": 11.6, "PBE0-D3(BJ)": 11.69, "r²SCAN-D4": 11.71, "B2GP-PLYP-D3(BJ)": 11.57, "CCSD(T)": 11.65}, {"member": "e⁻ + Si(NH2)(NMe2)2 → Si(NH2)(NMe2)⁺ + NMe2 + 2 e⁻ (X = NMe2, dimethylamido)", "ωB97M-V": 9.68, "PBE0-D3(BJ)": 9.65, "r²SCAN-D4": 9.53, "B2GP-PLYP-D3(BJ)": 9.67, "CCSD(T)": 9.8}, {"member": "e⁻ + Si(NH2)(OMe)2 → Si(NH2)(OMe)⁺ + OCH3 + 2 e⁻ (X = OMe, methoxo)", "ωB97M-V": 10.97, "PBE0-D3(BJ)": 10.94, "r²SCAN-D4": 10.92, "B2GP-PLYP-D3(BJ)": 11.05, "CCSD(T)": 11.2}], "agreement": {"margin": 0.05, "all methods": {"on_each_member's_sign": {"agree": 6, "disagree": 0}, "on_each_pair's_order": {"agree": 15, "disagree": 0}}, "PBE0-D3(BJ) against ωB97M-V": {"on_each_member's_sign": {"agree": 6, "disagree": 0}, "on_each_pair's_order": {"agree": 15, "disagree": 0}, "mean_difference": 0.0233, "mean_absolute_difference_as_percent_of_the_mean_size": 0.4, "mean_absolute_difference_in_changes_between_members_as_percent_of_their_mean_size": 3.6}, "r²SCAN-D4 against ωB97M-V": {"on_each_member's_sign": {"agree": 6, "disagree": 0}, "on_each_pair's_order": {"agree": 15, "disagree": 0}, "mean_difference": 0.00833, "mean_absolute_difference_as_percent_of_the_mean_size": 0.9, "mean_absolute_difference_in_changes_between_members_as_percent_of_their_mean_size": 8.0}, "B2GP-PLYP-D3(BJ) against ωB97M-V": {"on_each_member's_sign": {"agree": 6, "disagree": 0}, "on_each_pair's_order": {"agree": 15, "disagree": 0}, "mean_difference": 0.005, "mean_absolute_difference_as_percent_of_the_mean_size": 0.3, "mean_absolute_difference_in_changes_between_members_as_percent_of_their_mean_size": 3.0}, "CCSD(T) against ωB97M-V": {"on_each_member's_sign": {"agree": 6, "disagree": 0}, "on_each_pair's_order": {"agree": 15, "disagree": 0}, "mean_difference": 0.127, "mean_absolute_difference_as_percent_of_the_mean_size": 1.1, "mean_absolute_difference_in_changes_between_members_as_percent_of_their_mean_size": 4.1}}}, {"quantity": "the threshold at 0 K of dissociative attachment, with the electron on what remains, in eV", "methods_and_checks": ["A threshold is the least energy that an electron has to bring for the parts at rest, with no barrier or resonance calculated, and a negative one means that the step gives out energy. Single points in PySCF, in a triple-zeta basis with diffuse functions (quadruple zeta for CCSD(T)), on ωB97X-D3(BJ) structures, with a shared spin–orbit shift and, unless the value is vertical, zero-point energy. A member may never have been made. Each ion has the lowest form that any start reached. Other isomers weren't searched for, and may lie lower. Thresholds of attachment aren't checked against measurements."], "members": [{"member": "e⁻ + SiH2(NH2) → SiH(NH2)⁻ + H (X = H)", "ωB97M-V": 2.21, "PBE0-D3(BJ)": 2.19, "r²SCAN-D4": 2.25, "B2GP-PLYP-D3(BJ)": 2.28, "CCSD(T)": 2.22}, {"member": "e⁻ + SiF2(NH2) → SiF(NH2)⁻ + F (X = F)", "ωB97M-V": 4.75, "PBE0-D3(BJ)": 4.72, "r²SCAN-D4": 4.93, "B2GP-PLYP-D3(BJ)": 4.88, "CCSD(T)": 4.85}, {"member": "e⁻ + SiCl2(NH2) → SiCl(NH2)⁻ + Cl (X = Cl)", "ωB97M-V": 2.51, "PBE0-D3(BJ)": 2.58, "r²SCAN-D4": 2.68, "B2GP-PLYP-D3(BJ)": 2.55, "CCSD(T)": 2.48}, {"member": "e⁻ + Si(NH2)(OMe)2 → Si(NH2)(OMe)⁻ + OCH3 (X = OMe, methoxo)", "ωB97M-V": 3.19, "PBE0-D3(BJ)": 3.13, "r²SCAN-D4": 3.18, "B2GP-PLYP-D3(BJ)": 3.38, "CCSD(T)": 3.33}], "agreement": {"margin": 0.05, "all methods": {"on_each_member's_sign": {"agree": 4, "disagree": 0}, "on_each_pair's_order": {"agree": 6, "disagree": 0}}, "PBE0-D3(BJ) against ωB97M-V": {"on_each_member's_sign": {"agree": 4, "disagree": 0}, "on_each_pair's_order": {"agree": 6, "disagree": 0}, "mean_difference": -0.01, "mean_absolute_difference_as_percent_of_the_mean_size": 1.4, "mean_absolute_difference_in_changes_between_members_as_percent_of_their_mean_size": 4.8}, "r²SCAN-D4 against ωB97M-V": {"on_each_member's_sign": {"agree": 4, "disagree": 0}, "on_each_pair's_order": {"agree": 6, "disagree": 0}, "mean_difference": 0.095, "mean_absolute_difference_as_percent_of_the_mean_size": 3.2, "mean_absolute_difference_in_changes_between_members_as_percent_of_their_mean_size": 8.4}, "B2GP-PLYP-D3(BJ) against ωB97M-V": {"on_each_member's_sign": {"agree": 4, "disagree": 0}, "on_each_pair's_order": {"agree": 6, "disagree": 0}, "mean_difference": 0.107, "mean_absolute_difference_as_percent_of_the_mean_size": 3.4, "mean_absolute_difference_in_changes_between_members_as_percent_of_their_mean_size": 6.1}, "CCSD(T) against ωB97M-V": {"on_each_member's_sign": {"agree": 4, "disagree": 0}, "on_each_pair's_order": {"agree": 6, "disagree": 0}, "mean_difference": 0.055, "mean_absolute_difference_as_percent_of_the_mean_size": 2.2, "mean_absolute_difference_in_changes_between_members_as_percent_of_their_mean_size": 7.2}}}]}